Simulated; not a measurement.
{"formula": "Hf3C2N", "space_group": "Immm", "property": "electron–phonon coupling and superconductivity", "method": {"name": "Harmonic phonons and their coupling to the electrons by linear response in PBEsol, with spin–orbit coupling, and then the isotropic Eliashberg equations, with an assumed μ* of 0.13, the conventional value (arXiv:cond-mat/9604124), which we take at the phonons' root mean square energy", "program": "dft", "known_error": "In our tests on 11 heavy superconductors it gave 0.4 to 3.4 times the measured transition temperatures, and typically 0.8 times."}, "notes": ["The mesh of phonons stands for a supercell 11 Å wide. The electrons' smearing of 0.4 eV, with which the phonons were calculated, can hide a weak charge-density wave. For the sums over the Fermi surface, the phonons and their coupling were interpolated onto a much denser mesh.", "A transition temperature of zero means that none was found down to 0.1 K.", "Our own script gets the gap at 0 K, which is Δ and not 2Δ, from the isotropic transition by Mitrović's fit, the coherence length from that gap, and the penetration depth from λ and the plasma energy, as means over directions for a crystal without defects.", "It's in PBEsol since we don't run r²SCAN's linear response with spin–orbit coupling."], "caution": "Some of these results are doubtful; see the notes after them.", "structure": {"cell": {"a": 3.257, "b": 4.599, "c": 9.773}, "sites": [["Hf", "2a", 0, 0, 0], ["Hf", "4i", 0, 0, 0.3316], ["C", "4j", 0.5, 0, 0.167], ["N", "2d", 0.5, 0, 0.5]], "relaxed_in": "r²SCAN", "starting_structure": "a calculated one from the Alexandria database"}, "values": {"electron_phonon_coupling_lambda": 0.34, "lambda_by_the_element_that_moves": {"Hf": 0.17, "C": 0.12, "N": 0.05}, "three_lowest_branches_share_of_lambda_percent": 17, "most_strongly_coupled_share_of_the_zone_that_gives_half_of_lambda_percent": 41, "superconducting_temperature_K": 0.14, "superconducting_temperature_at_other_mu_star_K": {"0.10": 0.51, "0.16": 0}, "superconducting_temperature_anisotropic_K": 0.14, "superconducting_temperature_by_mcmillans_formula_K": 0.19, "superconducting_temperature_by_allen_and_dynes_formula_K": 0.19, "superconducting_gap_meV": 0.022, "london_penetration_depth_nm": 40, "coherence_length_nm": 6300, "sommerfeld_coefficient_with_phonon_enhancement_mJ_per_K2_per_mol_of_formula_units": 3.6, "states_of_both_spins_at_fermi_level_per_eV_per_atom": 0.19, "plasma_energy_eV": 5.7, "root_mean_square_fermi_speed_1e6_m_per_s": 0.89, "coupling_weighted_logarithmic_mean_phonon_energy_meV": 36, "coupling_weighted_root_mean_square_phonon_energy_meV": 51, "lambda_times_mean_square_phonon_energy_meV2": 900, "phonon_energy_below_which_half_of_lambda_lies_meV": 56, "highest_phonon_energy_meV": 85}, "ground_state": {"method": "r²SCAN", "program": "dft", "energy_above_hull_meV_per_atom": 0, "magnetic_order": "none"}, "notes_on_the_results": {"notes": ["The values aren't for the structure given, but for the one to which it relaxes again in PBEsol without spin–orbit coupling, where its volume is 1.9% smaller.", "The anisotropic transition temperature is from equations that let the gap vary over the Fermi surface, and follow the density of states away from the Fermi level. At a quarter of that temperature, the middle 90% of the states at the Fermi level have gaps of 0.020 to 0.025 meV, a spread of 23% of their mean. With a transition under 1 K, that spread is unsure, and isn't among the values.", "With an eighth of the points on the mesh for the Fermi surface, λ comes out within 1%, and the transition within 0.1 K. The full mesh's density of states is within 3% of the converged one. The phonons' own mesh wasn't refined. At q = (0, 0.5, 0.5) and q = (0.5, 0, 0.5) in the reciprocal axes of the cell that is given, where a distortion would double the primitive cell, the phonons are merely interpolated, so an instability there could be missed."]}, "run_times": {"this_property": ["PBEsol single point, 2 runs (6 atoms): 4 s (128 k-points) and 13 s (1,125 k-points) on 4 vCPUs.", "PBEsol relaxation (6 atoms, 540 k-points, 6 steps): 13 s on 4 vCPUs (Intel Xeon).", "PBEsol+SOC DFPT electron–phonon coupling with its ground state, Boltzmann resistivity and Eliashberg equations (6 atoms, 432 k-points, 16-point q-mesh, 8,192-point fine k- and q-mesh): 8.9 h on 60 vCPUs (Intel Xeon).", "Together these used 531 vCPU-hours."]}}